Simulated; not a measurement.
{"formula": "CsCuBr3", "space_group": "C222_1", "property": "electric field gradients and quadrupole couplings", "method": {"name": "r²SCAN+U+rVV10 (U = 3 eV on Cu)", "program": "dft", "known_error": "In our tests on 74 crystals, none a known magnet or with a U, 83 quadrupole couplings lay typically 10% from the measured ones, but small ones can be far off, and in four salts with nearly degenerate d orbitals Fe's Mössbauer splittings were mostly 1.6 to 3 times too large."}, "notes": ["The gradients are for atoms at rest. Vzz is the tensor's principal value of largest size. A coupling is the size of eQVzz/h, for the isotope's tabulated quadrupole moment Q (Stone, IAEA, INDC(NDS)-0833, 2021). A site's number counts its element's sites in the structure's order.", "The gradients are those of the magnetic state, whose order, uneven filling of the orbitals or slight distortion can give a site a gradient or an asymmetry that the structure's symmetry forbids. Where it makes a site's atoms differ, the largest is given. An NQR line leaves out the hyperfine field of that order, which would split it.", "The remaining notes are on the crystal's structure and ground state.", "In our tests on five chlorides and bromides, the gap in r²SCAN with a U was up to 1.5 eV too narrow.", "r²SCAN+U+rVV10 can choose the wrong magnetic order, or give one to a crystal that really has none."], "caution": "Some of these results are doubtful; see the notes after them.", "values": {"sites": {"Cs1": {"Vzz_1e21_V_per_m2": 4.21, "asymmetry": 0.08, "isotope": "133Cs", "quadrupole_coupling_size_MHz": 0.349, "highest_NQR_line_MHz": 0.075}, "Cs2": {"Vzz_1e21_V_per_m2": -0.67, "asymmetry": 0.81, "isotope": "133Cs", "quadrupole_coupling_size_MHz": 0.056, "highest_NQR_line_MHz": 0.011}, "Cu": {"Vzz_1e21_V_per_m2": -9.7, "asymmetry": 0.11, "Vzz_axis": "at 89° to its shortest bond (to Br)", "isotope": "63Cu", "quadrupole_coupling_size_MHz": 51.6, "highest_NQR_line_MHz": 25.8}, "Br1": {"Vzz_1e21_V_per_m2": 50.4, "asymmetry": 0.01, "isotope": "79Br", "quadrupole_coupling_size_MHz": 376, "highest_NQR_line_MHz": 188}, "Br2": {"Vzz_1e21_V_per_m2": -28.2, "asymmetry": 0.21, "isotope": "79Br", "quadrupole_coupling_size_MHz": 210, "highest_NQR_line_MHz": 106}, "Br3": {"Vzz_1e21_V_per_m2": 28.4, "asymmetry": 0.37, "isotope": "79Br", "quadrupole_coupling_size_MHz": 212, "highest_NQR_line_MHz": 108}, "Br4": {"Vzz_1e21_V_per_m2": 36.7, "asymmetry": 0.08, "isotope": "79Br", "quadrupole_coupling_size_MHz": 274, "highest_NQR_line_MHz": 137}}}, "structure": {"cell": {"a": 7.557, "b": 12.694, "c": 12.491}, "sites": [["Cs", "4a", -0.0196, 0, 0], ["Cs", "4b", 0, 0.3238, 0.25], ["Cu", "8c", -0.0087, 0.3438, 0.8762], ["Br", "4a", 0.4888, 0, 0], ["Br", "4b", 0, 0.8092, 0.25], ["Br", "8c", 0.2446, 0.4251, 0.7262], ["Br", "8c", 0.2924, 0.2389, 0.4876]], "relaxed_in": "r²SCAN+U+rVV10 (U = 3 eV on Cu)", "starting_structure": "a measured one from the Crystallography Open Database"}, "ground_state": {"method": "r²SCAN+U+rVV10", "program": "dft", "energy_above_hull_meV_per_atom": 0, "magnetic_order": "antiferromagnetic"}, "notes_on_the_results": {"notes": ["Among the atoms of Cu, Vzz lies along 4 different directions.", "By Löwdin's projections, Cu's d orbitals hold 9.57 electrons, and dxy + dx²−y² − (dxz + dyz)/2 − dz² is −0.37, with z along the axis of Vzz. These counts move charge from anions to cations, so they compare only between sites with like neighbours, and to about 0.03 electron. A positive imbalance makes Vzz more positive, but uneven p orbitals, which aren't counted, often outweigh it.", "Where the asymmetry is near 1, Vzz's sign and axis say little.", "The remaining notes are on the crystal's structure and ground state.", "The crystal's relaxation moved far from the starting structure.", "The electrons with a U may settle in several states, and this is the lowest that a search found in this cell."]}, "run_times": {"this_property": ["r²SCAN+U+rVV10 single point with electric field gradients (40 atoms, 45 k-points, spin-polarised): 61 s on 16 vCPUs (AMD EPYC).", "r²SCAN+U+rVV10 single point (40 atoms, 45 k-points, spin-polarised): 1.9 min on 16 vCPUs (AMD EPYC).", "Together these used 47 vCPU-minutes."]}}